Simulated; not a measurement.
{"formula": "Sr4PdO6", "space_group": "R-3c", "property": "elastic stiffness", "method": {"name": "r²SCAN, from the stresses under strains of about 1% with the atoms relaxed, at 0 K", "program": "dft", "known_error": "In our tests of r²SCAN on semiconductors and insulators without moments, the bulk modulus was typically 6% from the measured one (167 crystals), and the shear modulus 4%, mostly too high (57)."}, "notes": ["The constants are the independent ones, in Voigt's notation, with x along a and y in the plane of a and b.", "The first three moduli are a polycrystal's, as Hill's means of Reuss's and Voigt's bounds, and they give the sound speeds and the Debye temperature. The hydrostatic bulk modulus is a single crystal's, in the limit of zero pressure. The minimum conductivity is Cahill's estimate of what vibrations alone would carry in the same solid fully disordered, at high temperature, and isn't the crystal's.", "An elastically stable crystal can still have unstable vibrations.", "The remaining notes are on the crystal's structure and ground state.", "In our tests on compounds of Rh, Ir, Pd, Pt or Au with oxygen or a halogen, the gap in r²SCAN was typically 30 to 50% narrower than HSE06's, which may itself be too wide."], "values": {"bulk_modulus_GPa": 104, "shear_modulus_GPa": 56.0, "young_modulus_GPa": 142, "poisson_ratio": 0.27, "elastically_stable": true, "elastic_constants_GPa": {"C11": 166, "C12": 68.7, "C13": 62.8, "C33": 216, "C44": 58.8, "C14": 5.8}, "density_g_per_cm3": 5.65, "hydrostatic_bulk_modulus_GPa": 103, "bulk_modulus_bounds_GPa": [103, 104], "shear_modulus_bounds_GPa": [55.1, 56.8], "universal_anisotropy_index": 0.16, "bulk_over_shear_modulus": 1.85, "young_moduli_along_x_y_z_GPa": [129, 129, 182], "linear_compressibilities_along_x_y_z_per_TPa": [3.58, 3.58, 2.55], "longitudinal_sound_speed_km_per_s": 5.61, "transverse_sound_speed_km_per_s": 3.15, "mean_sound_speed_km_per_s": 3.5, "debye_temperature_K": 425, "minimum_lattice_thermal_conductivity_W_per_m_K": 1.1}, "structure": {"cell": {"a": 9.724, "c": 11.901}, "sites": [["Sr", "6a", 0, 0, 0.25], ["Sr", "18e", 0.3696, 0, 0.25], ["Pd", "6b", 0, 0, 0], ["O", "36f", 0.0271, 0.1848, 0.4004]], "relaxed_in": "r²SCAN", "starting_structure": "a calculated one from the Materials Project"}, "ground_state": {"method": "r²SCAN", "program": "dft", "energy_above_hull_meV_per_atom": 0, "magnetic_order": "none"}, "run_times": {"this_property": ["r²SCAN relaxation in a fixed cell for the elastic constants, 5 runs (22 atoms, 54 k-points): from 8 s (1 step) to 16 s (4 steps) on 16 vCPUs (AMD EPYC), summing to 65 s."]}}